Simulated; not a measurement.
{"formula": "Ba3Fe2O5Br2", "space_group": "I2_13", "property": "altermagnetism and spin splitting", "method": {"name": "r²SCAN+U (U = 2.5 eV on Fe)", "program": "dft", "known_error": "Its classing of a given order agreed with a second analysis for all 137 antiferromagnets in our tests, so it is as sure as the calculated order and structure."}, "notes": ["The remaining notes are on the crystal's structure and ground state.", "In our tests on oxides, the gap in r²SCAN with a U missed measured ones by 0.5 eV on average, and was about as often too wide as too narrow.", "r²SCAN+U can choose the wrong magnetic order, or give one to a crystal that really has none."], "values": {"is_altermagnet": false, "largest_spin_moment_within_a_sphere_μB": 3.66, "best_other_order_less_best_altermagnet_meV_per_magnetic_atom": -68}, "structure": {"cell": {"a": 10.095}, "sites": [["Ba", "12b", 0.4039, 0, 0.25], ["Fe", "8a", 0.095, 0.095, 0.095], ["O", "8a", 0.4896, 0.4896, 0.4896], ["O", "12b", 0.1367, 0, 0.25], ["Br", "8a", 0.3087, 0.3087, 0.3087]], "relaxed_in": "r²SCAN+U (U = 2.5 eV on Fe)", "starting_structure": "a measured one from the Crystallography Open Database"}, "ground_state": {"method": "r²SCAN+U", "program": "dft", "energy_above_hull_meV_per_atom": 0, "magnetic_order": "antiferromagnetic"}, "notes_on_the_results": {"notes": ["In the calculated order, spins are opposed in all of the Fe–Fe pairs at 3.67 Å. The real crystal's pattern can be another.", "It isn't an altermagnet, since a translation takes one spin's atoms to the other's, which makes the two spins' bands the same at every k-point. Of the orders that were searched, the best altermagnet lies 68 meV per Fe higher. That compares the best order of each sort on the structure and k-points of the search's rougher runs, and so leaves out what each gains by relaxing."]}}